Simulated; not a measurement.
{"formula": "Cs2SrP2O6", "space_group": "R-3m", "property": "Bader charges", "method": {"name": "r²SCAN, with Bader's analysis of the density", "program": "our DFT code", "known_error": "In our tests on over 100 crystals, our DFT code's and VASP's mean charges of an element differed by 0.01 e in the median, and by about 0.3 e at most, in perchlorates, where our DFT code's match a calculation with all the electrons."}, "notes": ["A Bader charge is not an oxidation state: in a salt it's usually smaller, and in an alloy it also counts how the atoms share the space.", "Our own script averages the atoms' charges, and gives any maximum of the density on a bond between two like atoms of a non-metal or metalloid to those atoms.", "The remaining notes are on the crystal's structure and ground state.", "The gap in r²SCAN is typically 20 to 30% too narrow, by our tests."], "values": {"mean_charges_e": {"Cs": 0.87, "Sr": 1.7, "P": 3.02, "O": -1.58}, "mean_basin_volumes_Å3": {"Cs": 32.1, "Sr": 17.3, "P": 5.5, "O": 17.0}}, "structure": {"cell": {"a": 6.184, "c": 17.592}, "sites": [["Cs", "6c", 0, 0, 0.2292], ["Sr", "3a", 0, 0, 0], ["P", "6c", 0, 0, 0.4373], ["O", "18h", 0.1375, 0.8625, 0.5877]], "relaxed_in": "r²SCAN", "starting_structure": "a calculated one from the Alexandria database"}, "ground_state": {"method": "r²SCAN", "program": "our DFT code", "energy_above_hull_meV_per_atom": 0, "magnetic_order": "none"}, "run_times": {"this_property": ["Our DFT code, r²SCAN single point with Bader charges (11 atoms, 6×6×6 k-mesh): 24 s on 4 vCPUs (Intel Xeon)."]}}